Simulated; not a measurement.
{"formula": "Ca6Sn2NF", "space_group": "Fm-3m", "property": "Seebeck coefficient against doping and temperature", "of": {"carriers": "electrons"}, "method": {"name": "Boltzmann equation at a constant relaxation time, on HSE06's bands with spin–orbit coupling, as our own script fitted them to its levels and r²SCAN's", "program": "The DFT code and BoltzTraP2 26.3.1", "known_error": "In our tests on 16 doped crystals with gaps under 1 eV in r²SCAN, it missed 66 measured coefficients by 20 μV/K in the median, and nine in ten by under 70."}, "notes": ["BoltzTraP2 interpolated the bands from 66 k-points that symmetry leaves distinct, and misses further points near the edges by about 2 meV.", "Each mass is that of one parabolic band with as many electrons and the same conductivity or Seebeck coefficient. Those are of the electrons alone, and count the undoped crystal's own among them.", "While one sign of carrier conducts, the coefficient depends on how the relaxation time changes with energy, and not on its length. The second set of values has scattering in proportion to the density of states, which in doped crystals missed measurements by more, nearly always falling short, and sometimes had the wrong sign.", "The highest power factor is sought among the dopings of 10¹⁷ to 10²¹ per cm³ that give the coefficient the carriers' own sign, and leave the Fermi level within 0.5 eV of the gap.", "Doping only moves the Fermi level in the static crystal's bands, which is crude at 10²¹ per cm³. Phonon drag and polarons are left out, and whether the crystal can be so doped or so heated isn't calculated.", "The remaining notes are on the crystal's structure and ground state.", "With spin–orbit coupling a gap in r²SCAN is usually too narrow, so it needn't be nearer the real one than the gap without."], "caution": "Some of these results are doubtful; see the notes after them.", "structure": {"cell": {"a": 9.78}, "sites": [["Ca", "24e", 0.241, 0, 0], ["Sn", "8c", 0.25, 0.25, 0.25], ["N", "4a", 0, 0, 0], ["F", "4b", 0.5, 0.5, 0.5]], "relaxed_in": "r²SCAN", "starting_structure": "a calculated one from the Materials Project"}, "values": {"net_doping_per_cm3": [1e+18, 1e+19, 1e+20, 1e+21], "seebeck_coefficient_microvolt_per_K": {"300 K": [-348, -166, -55, null], "600 K": [-434, -258, -106, null], "900 K": [-156, -304, -148, null]}, "seebeck_coefficient_with_scattering_by_density_of_states_microvolt_per_K": {"300 K": [-288, -111, -18, null], "600 K": [-365, -190, -46, null], "900 K": [-124, -230, -78, null]}, "conductivity_over_relaxation_time_1e18_per_ohm_m_s": {"300 K": [0.19, 1.7, 12, null], "600 K": [0.15, 1.4, 11, null], "900 K": [0.33, 1.2, 10, null]}, "undoped_seebeck_coefficient_microvolt_per_K": {"300 K": -18, "600 K": -10, "900 K": -6}, "undoped_seebeck_coefficient_with_scattering_by_density_of_states_microvolt_per_K": {"300 K": 54, "600 K": 15, "900 K": -5}, "undoped_conductivity_over_relaxation_time_1e18_per_ohm_m_s": {"300 K": 8.6e-05, "600 K": 0.032, "900 K": 0.3}, "undoped_carriers_of_each_sign_per_cm3": {"300 K": 230000000000000.0, "600 K": 1.1e+17, "900 K": 1.2e+18}, "fermi_level_above_the_conduction_band_bottom_eV": {"300 K": [-0.04, 0.03, 0.18, null], "600 K": [-0.14, -0.02, 0.17, null], "900 K": [-0.23, -0.09, 0.13, null]}, "conductivity_mass_in_electron_masses": {"300 K": [0.15, 0.16, 0.24, null], "600 K": [0.19, 0.2, 0.25, null], "900 K": [0.23, 0.23, 0.28, null]}, "seebeck_mass_in_electron_masses": {"300 K": [0.32, 0.33, 0.4, null], "600 K": [0.35, 0.36, 0.41, null], "900 K": [0.39, 0.4, 0.43, null]}, "highest_power_factor_over_relaxation_time_1e10_W_per_m_K2_s": {"300 K": 4.8, "600 K": 13, "900 K": 22}, "doping_at_that_power_factor_per_cm3": {"300 K": 2e+19, "600 K": 5e+19, "900 K": 1e+20}, "seebeck_coefficient_at_that_power_factor_microvolt_per_K": {"300 K": -138, "600 K": -138, "900 K": -142}, "gap_of_these_bands_eV": 0.51}, "ground_state": {"method": "r²SCAN", "program": "dft", "energy_above_hull_meV_per_atom": 0, "magnetic_order": "none"}, "notes_on_the_results": {"notes": ["The bands are r²SCAN's, corrected by a fit to HSE06's own levels at 41 k-points. Near the edges the fit misses a point that is left out of it by about 3 meV, on average.", "The bands have a gap of 0.51 eV, against a gap of 0.27 eV in r²SCAN with spin–orbit coupling. HSE06 was made self-consistent on a thin k-mesh, which can widen a narrow gap by about 0.05 eV.", "Within 0.3 eV of their bottom, the conduction bands have minima at Γ (one valley, shared by 2 bands).", "The undoped crystal's own electrons and holes change the coefficient by 10 μV/K or more up to 10¹⁸ per cm³ at 600 K and up to 10¹⁹ at 900 K, and the second set's often at heavier doping and lower temperature too. Those values hang on the gap, and on giving electrons and holes the same relaxation time.", "The undoped values hang on the gap, and the coefficient above all on the assumption that electrons and holes have the same relaxation time. At 300 and 600 K the two sets disagree even in its sign, so the bands alone don't settle it. At 300 K they hold only for a perfect crystal, since a real one's defects can outnumber so few carriers.", "A null Seebeck coefficient at one doping is where the Fermi level would lie over 0.5 eV beyond the gap, which wasn't calculated.", "The remaining notes are on the crystal's structure and ground state.", "In r²SCAN, a gap as narrow as this crystal's is often half the real one, or less."]}, "run_times": {"this_property": ["r²SCAN+SOC single point with band energies, 4 runs (10 atoms, 5×5×5 k-mesh): from 9 s (bands at 14 k-points) to 18 s (bands at 35 k-points) on 16 vCPUs, summing to 47 s.", "r²SCAN+SOC single point with band energies (10 atoms, 5×5×5 k-mesh, bands at 3 k-points): 10 s on 4 vCPUs (AMD EPYC).", "Gaussian-process model of a hybrid's correction to the bands, 3 runs: 1 s each on 4 vCPUs (AMD EPYC), summing to 3 s.", "HSE06+SOC single point with band energies, 2 runs (10 atoms, 16 k-points, light settings): 50 s (bands at 17 k-points) and 73 s (bands at 21 k-points) on 16 vCPUs (AMD EPYC).", "BoltzTraP2, band interpolation and Boltzmann transport (10 atoms, 8 bands, 66 irreducible k-points): 6 s on 4 vCPUs (AMD EPYC).", "BoltzTraP2, band interpolation and search for valleys (10 atoms, 8 bands, 66 irreducible k-points): 5 s on 4 vCPUs (AMD EPYC).", "Together these used 47 vCPU-minutes."]}}